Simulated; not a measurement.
{"formula": "Sc3RhS6", "space_group": "R-3", "property": "orbital make-up of the electronic states", "method": {"name": "r²SCAN, with Löwdin's projections of the states", "program": "our DFT code", "known_error": "In our tests on 61 crystals, our DFT code and VASP agreed within 0.05 eV on a centre and 1 point on a share nine times in ten, but another choice of orbitals often changes a share by 10 to 60% of itself, and typically moves a centre by 0.1 eV, or by 0.3 for an early metal's d and 0.7 for a metal's p."}, "notes": ["Our DFT code projects the states on free atoms' orbitals, made orthogonal by Löwdin's method, and our own script averages over energy, so counts and shares are approximate.", "A shell's centre is the mean energy of the middle 80% of its filled states, over all its element's atoms, and its marks are the means around their 10% and 90% points. Its count includes its share of the bonds, so a formally empty shell has one too.", "Energies are from the valence-band top, and states are counted down to −12 eV, or −17 for Sc 3d and S 3p. A shell may have gaps between its marks, so its centre is a mean and needn't be a level. Weight in a distant band can pull a mark far out, and the centre too.", "The shares of the highest filled and the lowest empty state are means over any states that are degenerate with them. Those within 0.3 eV can differ, since a flatter band nearby can outweigh that state.", "The rest of the states lies in shells that aren't named, such as most elements' outer s, or in no orbital, as between the atoms. Most metals' empty p shells aren't projected on, so their neighbours' counts and shares take in part of that weight.", "The d shell of Sc is wide enough to take in part of the neighbours' states, so its weight in the filled states can be too high."], "structure": {"cell": {"a": 6.384, "c": 16.825}, "sites": [["Sc", "3a", 0, 0, 0], ["Sc", "6c", 0, 0, 0.3183], ["Rh", "3b", 0, 0, 0.5], ["S", "18f", 0.0146, 0.3164, 0.582]], "relaxed_in": "r²SCAN", "starting_structure": "a calculated one from the Alexandria database"}, "values": {"filled_shells": {"Sc 3d": {"electrons_per_atom": 1.6, "centre_eV": null, "lower_mark_eV": null, "upper_mark_eV": -1.0}, "Rh 4d": {"electrons_per_atom": 7.7, "centre_eV": -2.76, "lower_mark_eV": -4.7, "upper_mark_eV": -0.6}, "S 3p": {"electrons_per_atom": 4.7, "centre_eV": -2.61, "lower_mark_eV": -4.6, "upper_mark_eV": -0.8}}, "shares_within_0.3_eV_of_the_valence_band_top_percent": {"S 3p": 65, "Rh 4d": 27, "Sc 3d": 6, "the rest": 2}, "shares_within_0.3_eV_of_the_conduction_band_bottom_percent": {"Sc 3d": 36, "Rh 4d": 31, "S 3p": 25, "the rest": 8}, "shares_of_the_highest_filled_state_percent": {"S 3p": 97, "Sc 3d": 1, "the rest": 2}, "shares_of_the_lowest_empty_state_percent": {"Sc 3d": 39, "Rh 4d": 33, "S 3p": 20, "the rest": 9}}, "ground_state": {"method": "r²SCAN", "program": "our DFT code", "energy_above_hull_meV_per_atom": 94, "magnetic_order": "none"}, "notes_on_the_results": {"notes": ["Part of Sc 3d lies far down, among the s bands, which pull its lower mark down to −9.6 eV, and can pull its centre too, which comes out at −2.93 eV, so neither is given as a value.", "The remaining notes are on the crystal's structure and ground state.", "At its size, the gap in r²SCAN is typically 20 to 40% too narrow, by our tests, and can be under half the real one."]}, "run_times": {"this_property": ["Our DFT code, r²SCAN single point with density of states (10 atoms, 6×6×6 k-mesh, 11×11×11 k-mesh for the density of states): 18 s on 16 vCPUs (AMD EPYC)."]}}